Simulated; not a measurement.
{"formula": "CsNp2F8", "space_group": "C2/m", "property": "electric field gradients and quadrupole couplings", "method": {"name": "r²SCAN+U (U = 1 eV on Np)", "program": "dft", "known_error": "In our tests on 74 crystals, none a known magnet or with a U, 83 quadrupole couplings lay typically 10% from the measured ones, but small ones can be far off, and in four salts with nearly degenerate d orbitals Fe's Mössbauer splittings were mostly 1.6 to 3 times too large."}, "notes": ["The gradients are for atoms at rest. Vzz is the tensor's principal value of largest size. A coupling is the size of eQVzz/h, for the isotope's tabulated quadrupole moment Q (Stone, IAEA, INDC(NDS)-0833, 2021). A site's number counts its element's sites in the structure's order.", "Spin–orbit coupling is left out, which can move the gradients at and beside Np. In our tests it moved some heavy elements' by next to nothing, and Bi's in Bi₂Se₃ by over half.", "The gradients are those of the magnetic state, whose order, uneven filling of the orbitals or slight distortion can give a site a gradient or an asymmetry that the structure's symmetry forbids. Where it makes a site's atoms differ, the largest is given. An NQR line leaves out the hyperfine field of that order, which would split it.", "The remaining notes are on the crystal's structure and ground state.", "The ground state's moments on neptunium are the spins alone, without the orbital moments that spin–orbit coupling brings. The real moments on neptunium, and their order, may be quite different, or they may vanish.", "r²SCAN+U can choose the wrong magnetic order, or give one to a crystal that really has none."], "caution": "Some of these results are doubtful; see the notes after them.", "structure": {"cell": {"a": 7.266, "b": 11.243, "c": 4.523, "beta": 98.07}, "sites": [["Cs", "2a", 0, 0, 0], ["Np", "4h", 0, 0.3242, 0.5], ["F", "4g", 0, 0.2751, 0], ["F", "4i", 0.4064, 0, 0.2458], ["F", "8j", 0.1894, 0.1508, 0.5647]], "relaxed_in": "r²SCAN+U (U = 1 eV on Np)", "starting_structure": "a calculated one from the Alexandria database"}, "values": {"sites": {"Cs": {"Vzz_1e21_V_per_m2": 1.65, "asymmetry": 0.75, "Vzz_axis": "at 77° to its shortest bond (to F)", "isotope": "133Cs", "quadrupole_coupling_size_MHz": 0.137, "highest_NQR_line_MHz": 0.028}, "Np": {"Vzz_1e21_V_per_m2": null}, "F1": {"Vzz_1e21_V_per_m2": 5.0, "asymmetry": 0.1}, "F2": {"Vzz_1e21_V_per_m2": 3.83, "asymmetry": 0.39}, "F3": {"Vzz_1e21_V_per_m2": 3.56, "asymmetry": 0.16}}}, "ground_state": {"method": "r²SCAN+U", "program": "dft", "energy_above_hull_meV_per_atom": 12, "magnetic_order": "ferromagnetic", "kind_of_order_is_decided_in_this_method": false}, "notes_on_the_results": {"notes": ["In 10²¹ V/m², Vzz comes out as +17.8 (asymmetry 0.31) at Np. That isn't given as a value, since the f shell may be partly filled, and this calculation can't be relied on for which of its orbitals are filled.", "At F1, F2 and F3, a coarser mesh of k-points may change the gradient by up to a quarter, or by 0.04 × 10²¹ V/m² where it is small.", "The remaining notes are on the crystal's structure and ground state.", "The magnetic order is undecided, since the lowest states are too close to rank with confidence.", "An order of the f orbitals strains the crystal by up to 0.2% and shifts atoms by up to 0.02 Å, which is averaged out in the structure that is given.", "The electrons with a U may settle in several states, and this is the lowest that a search found in this cell.", "The ground state's Fermi level lies about 0.1 eV above a gap of about 0.9 eV, with 1 electron between them for every 11 atoms, and about 0.1 eV below a gap of about 1.5 eV, with 1 hole between them for every 11 atoms.", "The crystal comes out as a metal with its U, which suits insulators: a U favours moments, and an order of charges or orbitals that would open a gap can be missed."]}, "run_times": {"this_property": ["r²SCAN+U single point with electric field gradients, 2 runs (11 atoms, spin-polarised): 94 s (528 k-points) and 4.0 min (1,120 k-points) on 16 vCPUs."]}}